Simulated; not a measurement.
{"formula": "K2S2", "space_group": "P-62m", "property": "refractive index and optical absorption", "method": {"name": "r²SCAN+rVV10 by independent particles, moved to HSE06's gap, without excitons, local fields, phonons or spin–orbit coupling", "program": "dft", "known_error": "In our tests on 54 crystals with direct gaps over 1.2 eV, it missed the refractive index measured below the gap by 3% on average, while Abbe numbers were about a quarter too high, and absorption near the edge was often only half the measured."}, "notes": ["Local fields, which are strong in a molecule or a molecular ion, would lower the index most along its bonds, and can halve the birefringence.", "The onsets share the error of HSE06's gap. In our tests on 150 semiconductors to which it gave 1 to 4 eV, HSE06 missed the measured gap by 0.3 eV on average, and was up to about 1 eV too narrow in ionic ones.", "The remaining notes are on the crystal's structure and ground state.", "The gap in r²SCAN+rVV10 is typically 20 to 30% too narrow, by our tests."], "caution": "The crystal's structure or ground state is in some doubt; see the notes after the results.", "structure": {"cell": {"a": 8.45, "c": 5.779}, "sites": [["K", "3f", 0.3074, 0, 0], ["K", "3g", 0.6422, 0, 0.5], ["S", "2e", 0, 0, 0.3164], ["S", "4h", "1/3", "2/3", 0.185]], "relaxed_in": "r²SCAN+rVV10", "starting_structure": "a calculated one from the Materials Project"}, "values": {"refractive_index_at_long_wavelengths": 1.79, "electronic_permittivity": 3.21, "refractive_index_at_589_nm": 1.84, "refractive_index_at_589_nm_by_polarisation": {"across c": 1.74, "along c": 2.03}, "birefringence_at_long_wavelengths": 0.258, "birefringence_at_589_nm": 0.289, "abbe_number": 23, "onset_of_direct_absorption_at_1_per_μm_eV": 4.12, "onset_above_band_gap_eV": 1.55, "onset_of_direct_absorption_at_10_per_μm_eV": 4.86, "direct_absorption_at_589_nm_per_μm": 0, "efficiency_of_an_ideal_solar_cell_0.5_μm_thick_by_direct_absorption_percent": 1.8}, "ground_state": {"method": "r²SCAN+rVV10", "program": "dft", "energy_above_hull_meV_per_atom": 0, "magnetic_order": "none"}, "notes_on_the_results": {"notes": ["Every transition is moved up by 0.84 eV, which makes the least direct gap 2.95 eV, as in HSE06. The band gap in HSE06 is 2.57 eV, and without phonons nothing is absorbed between the two.", "The transition across r²SCAN+rVV10's least direct gap, at A, is weak: its Kane energy 2|p|²/m is 0.13 eV, as a mean over polarisations (0.20 across c and 0.00 along c). That is summed over the 2 transitions within about 0.03 eV of the lowest. The first transition at that point whose mean Kane energy is 1 eV or more lies 2.54 eV higher.", "Direct absorption that is under 1 per μm, but can still matter in a thick piece, begins at the least direct gap of 2.95 eV.", "The polarisations' onsets lie close together: their spread, from where one reaches 1 per μm to where all do, is 0.07 eV.", "Up to 10 eV, the mean ε₂, smoothed, has peaks of 5.7 at 6.4 eV, 5.7 at 7.8 eV and 2.8 at 9.7 eV.", "Sunlight (AM1.5G) offers 5.4 mA/cm² above the band gap of 2.57 eV, of which a film 500 nm thick on a mirror, with no reflection at its front, absorbs 0.9 by direct transitions. With only the radiative loss of a perfect absorber with that gap, a film's efficiency would be 1.8%. With so indirect a gap a real film also absorbs with a phonon's help, as silicon does, and could be far more efficient.", "The remaining notes are on the crystal's structure and ground state.", "Only estimates put some other structures of this formula higher, so one may still be lower. They rest partly on a stored DFT result in the DFT code's r²SCAN, shifted by a fit to the scale of the DFT code's r²SCAN+rVV10, and partly on structures that a learned potential relaxed, and DFT didn't."]}, "run_times": {"this_property": ["HSE06 single point with band energies (12 atoms, 36 k-points, bands at 2 k-points): 19 s on 16 vCPUs (AMD EPYC).", "r²SCAN+rVV10 single point with independent-particle optics, 2 runs (12 atoms, 80 k-points): 20 s (1 k-point for the optics, 23 empty bands) and 5.6 min (63 empty bands) on 4 vCPUs (AMD EPYC).", "Together these used 29 vCPU-minutes."]}}